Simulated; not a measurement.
{"formula": "Ca2SiO4", "space_group": "Pnma", "property": "point defect", "of": {"defect": "interstitial O"}, "method": {"name": "HSE06 supercell at one k-point, with the atoms relaxed from where r²SCAN left them after a search in PBEsol, and corrected for its size, with r²SCAN's changes of energy in a larger supercell of 280 atoms", "program": "VASP 6.6.1, with our DFT code for the band gap and the permittivities, and pydefect 0.10.1 for the correction", "known_error": "This sort of defect wasn't checked systematically, but donors' levels deeper than 0.1 eV were 0.3 eV from measured ones on average, and anion vacancies' 0.5 eV; those tests had no larger supercell and no relaxation in the hybrid."}, "notes": ["Charges from +2 to −2 were calculated, in a supercell of 112 atoms whose images lie 12.2 Å apart. There, at one mean-value k-point, away from Γ, VASP relaxed 34 defect structures with PBEsol, and then, with r²SCAN, the best at each charge that the defect held. A relaxation stops, often at its first step in the second functional, once it is predicted to gain under 4 meV more in the first or 8 meV in the second, and that gain is counted. One that runs out of steps may have up to 50 meV left. The size correction (after Kumagai and Oba) uses a static permittivity of 7.2 to 8.1 by axis.", "Only its likeliest places were calculated, so a lower one may have been missed.", "The remaining notes are on the crystal's structure and ground state.", "The gap in r²SCAN is typically 20 to 30% too narrow, by our tests."], "caution": "Some of these results are doubtful; see the notes after them.", "values": {"stable_charges": null, "transition_levels": null}, "structure": {"cell": {"a": 11.206, "b": 6.748, "c": 5.075}, "sites": [["Ca", "4a", 0, 0, 0], ["Ca", "4c", 0.2193, 0.25, 0.4903], ["Si", "4c", 0.4036, 0.25, 0.9272], ["O", "4c", 0.0391, 0.25, 0.7028], ["O", "4c", 0.4073, 0.25, 0.2475], ["O", "8d", 0.1623, 0.5555, 0.297]], "relaxed_in": "r²SCAN", "starting_structure": "a measured one from the Crystallography Open Database"}, "ground_state": {"method": "r²SCAN", "program": "our DFT code", "energy_above_hull_meV_per_atom": 0, "magnetic_order": "none"}, "notes_on_the_results": {"notes": ["VASP then relaxed the perfect cell and five of the defect's structures in HSE06, on the same lattice. The perfect cell's atoms moved by up to 0.01 Å, which gained 0.02 eV, and the defect's structures were given the same moves beforehand. The valence-band top is the perfect cell's highest level, moved by r²SCAN's step from its k-point to the true top. The gap of 5.95 eV is HSE06's by our DFT code on r²SCAN's structure, plus the 0.02 eV by which relaxing widened it at the cell's k-point.", "With r²SCAN, VASP also relaxed the states that are stable or nearly so in a larger supercell, of 280 atoms whose images lie 16.6 Å apart, and corrected them likewise. That changed their energies by 0.00 eV at +1, −0.01 eV at 0, 0.00 eV at −1 and 0.00 eV at −2. HSE06 wasn't run in that cell, and its energies at those charges are given the same changes.", "Its levels in HSE06 aren't settled, since not every run finished soundly.", "Counting from the valence-band top, the study from r²SCAN's energies, in HSE06's gap of 5.93 eV on r²SCAN's structure, has (+1/0) at 0.98 eV; (0/−1) at 2.60 eV; (−1/−2) at 3.36 eV.", "These further numbers aren't settled. By HSE06's own states, at +1, 0, −1 and −2, (+1/0) lies 0.92 eV above the valence-band top, (0/−1) lies 2.86 eV above the valence-band top and (−1/−2) lies 2.58 eV below the conduction-band bottom."]}, "run_times": {"this_property": ["Our DFT code, r²SCAN single point (28 atoms, 24 k-points): 14 s on 4 vCPUs (AMD EPYC).", "Our DFT code, HSE06 single point with band energies (28 atoms, 18 k-points, bands at 8 k-points): 2.5 min on 16 vCPUs (AMD EPYC).", "Our DFT code, r²SCAN single point with band energies (28 atoms, 64 k-points, bands at 4 k-points): 24 s on 4 vCPUs (AMD EPYC).", "Our DFT code, r²SCAN DFPT Γ-point phonons, permittivity and Born charges with their ground state (28 atoms, 24 k-points, further k-points of its own for the field's response): 63 s on 16 vCPUs (AMD EPYC).", "pydefect, finite-size charge corrections, 34 runs: 2 to 4 s each on 4 vCPUs, summing to 78 s.", "Its runs, timed or not, include those on the perfect crystal, and the semilocal search for the defect's structures."]}}